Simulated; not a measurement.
{"formula": "CaCu2O3", "space_group": "Cmmm", "property": "vacancy", "of": {"defect": "Cu vacancy", "charge": 0}, "method": {"name": "r²SCAN supercell, relaxed in a fixed cell", "program": "dft", "known_error": "In 25 pure metals the vacancy's energy was 0.3 eV from the measured one on average and up to 1.1 eV off, and five vacancies other than O's in compounds with a gap were 0.2 to 1.1 eV too low; no alloy or metallic compound was checked, and of magnetic compounds only two oxides, whose O vacancies were 0.3 and 0.9 eV too high."}, "notes": ["It is in an antiferromagnetic supercell of 96 atoms that repeats every 10.4 Å.", "In the compound the chemical potential of Cu is at most its element's, and wherever it is lower, the vacancy costs less by as much.", "Only the neutral defect was calculated, though in a crystal with a gap a charged one may cost less.", "The remaining notes are on the crystal's structure and ground state.", "r²SCAN can choose the wrong magnetic order, or give one to a crystal that really has none."], "caution": "Some of these results are doubtful; see the notes after them.", "values": {"formation_energy_with_its_atom_put_in_its_element_eV": 1.96, "the_same_with_no_atom_moved_eV": 3.09, "element_as": "fcc Cu (space group Fm-3m)", "change_of_net_moment_muB": 1.0}, "structure": {"cell": {"a": 3.871, "b": 11.393, "c": 3.224}, "sites": [["Ca", "2a", 0, 0, 0], ["Cu", "4j", 0, 0.334, 0.5], ["O", "2c", 0.5, 0, 0.5], ["O", "4j", 0, 0.166, 0.5]], "relaxed_in": "r²SCAN", "starting_structure": "a calculated one from the Open Quantum Materials Database"}, "ground_state": {"method": "r²SCAN", "program": "dft", "energy_above_hull_meV_per_atom": 41, "magnetic_order": "antiferromagnetic"}, "notes_on_the_results": {"notes": ["Relaxing moves the nearest atoms: 4 O by 0.16 Å outwards on average.", "The crystal's gap in r²SCAN is 1.03 eV, and the vacancy leaves 4.0 empty states in it, about 0.5 eV above the valence band (from 0.2 to 0.8 eV in this cell).", "Many real oxides, nitrides and halides trap a hole on one or two anions beside a cation's vacancy, and a functional without exact exchange tends to spread it. So such a vacancy's empty levels may lie much deeper in the gap, and nothing here shows that it is a shallow acceptor.", "A learned potential (PET-OMat) gave DFT its first guess. It also pushed the atoms around this vacancy to look for other minima, and the lowest that it reached in that way led DFT to a higher form. Four further starting structures for DFT had a new bond between two of the vacancy's anions. Those gave no clearly lower form. Also relaxed: the same site from a starting structure with bonded anions, 0.12 eV higher (its largest move is O's 0.20 Å); the same site from a pushed guess, 0.69 eV higher (its largest move is Cu's 1.37 Å and its shortest new contact is Cu–O at 3.09 Å).", "The remaining notes are on the crystal's structure and ground state.", "Without a U, the gap in r²SCAN of a compound with moments on an open d shell can be several times too narrow."]}, "run_times": {"this_property": ["The learned potential PET-OMat, relaxations of a supercell with a vacancy (95 atoms, 1 defect position): 64 s on 16 vCPUs (AMD EPYC).", "r²SCAN relaxation in a fixed cell, 7 runs (9 k-points, spin-polarised): from 2.8 min (95 atoms, 5 steps) to 7.2 min (95 atoms, 15 steps) on 16 vCPUs (Intel Xeon), summing to 34 min.", "r²SCAN single point, 15 runs (95 atoms, spin-polarised): from 98 s to 5.2 min (both of those: 9 k-points) on 16 vCPUs (Intel Xeon), summing to 44 min.", "r²SCAN single point, 2 runs (12 atoms, spin-polarised): 14 s (72 k-points) and 20 s (144 k-points) on 4 vCPUs (Intel Xeon).", "Together these used 21 vCPU-hours.", "Its runs, timed or not, include those on the perfect crystal, but not any shared ones behind its element's energy."]}}